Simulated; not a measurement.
{"formula": "Sr3MoO6", "space_group": "P2_1/c", "property": "point defect", "of": {"defect": "interstitial Mo"}, "method": {"name": "r²SCAN supercell at one k-point, searched from several starting structures in PBEsol, corrected for its size, and set against HSE06's band edges", "program": "VASP 6.6.1, with our DFT code for the band edges and the permittivity, and pydefect 0.10.1 for the correction", "known_error": "This sort of defect wasn't checked systematically, but donors' levels deeper than 0.1 eV were 0.4 eV from measured ones on average, and anion vacancies' 0.6 eV; formation energies were 0.5 eV off for Schottky and Frenkel pairs, nearly all in halides, and a like calculation of neutral oxygen vacancies was 0.8 eV off."}, "notes": ["Charges from +4 to +2 were calculated, in a supercell of 80 atoms whose images lie 11.6 Å apart. There, at one mean-value k-point, away from Γ, VASP relaxed four defect structures with PBEsol, and then, with r²SCAN, the best at each charge that the defect held. A relaxation stops, often at its first step in the second functional, once it is predicted to gain under 4 meV more in the first or 8 meV in the second, and that gain is counted. One that runs out of steps may have up to 50 meV left. The size correction (after Kumagai and Oba) uses a static permittivity of 21 to 29 by axis.", "Only its likeliest places were calculated, so a lower one may have been missed.", "The remaining notes are on the crystal's structure and ground state.", "The gap in r²SCAN is typically 20 to 30% too narrow, by our tests."], "caution": "Some of these results are doubtful; see the notes after them.", "structure": {"cell": {"a": 5.809, "b": 6.07, "c": 10.154, "beta": 124.84}, "sites": [["Sr", "2a", 0, 0, 0], ["Sr", "4e", 0.2598, 0.0532, 0.7453], ["Mo", "2d", 0.5, 0, 0.5], ["O", "4e", 0.1805, 0.0465, 0.2828], ["O", "4e", 0.2752, 0.6727, 0.0449], ["O", "4e", 0.3989, 0.2369, 0.0646]], "relaxed_in": "r²SCAN", "starting_structure": "a calculated one from the Alexandria database"}, "values": {"stable_charges": null, "transition_levels": null, "formation_energy_with_fermi_level_at_valence_band_top_eV": null, "formation_energy_with_fermi_level_in_mid_gap_eV": null}, "ground_state": {"method": "r²SCAN", "program": "our DFT code", "energy_above_hull_meV_per_atom": 13, "magnetic_order": "none"}, "notes_on_the_results": {"notes": ["The band edges are HSE06's, by our DFT code, 3.7 eV apart. Aligned by the mean electrostatic potential, HSE06's valence-band top lies 0.73 eV below r²SCAN's, and its conduction-band bottom 0.26 eV above r²SCAN's, whose gap is 2.70 eV with the supercell's settings. Unless it is said below, a deep level stays put while those edges move, so its depth changes by that edge's shift.", "The defect's levels aren't settled, since at a charge of +4 and +2 the whole cell rearranged. Started from the same rearrangement, the perfect supercell gains nothing that matters in PBEsol, so the rearrangement is the defect's own, and reaches too far for this cell.", "These further numbers aren't settled. States at a charge of +4 and +2 aren't counted, since the whole cell rearranged. If they are counted, then by r²SCAN's own states, at +4 and +2, (+4/+2) lies 0.56 eV below the conduction-band bottom. The formation energy in mid-gap is then −1.82 eV, under the conditions of growth that favour the defect most.", "The remaining notes are on the crystal's structure and ground state.", "The crystal lies 13 meV per atom above another structure of this formula, one built by analogy with a form of Sr₃WO₆, in space group P1."]}, "run_times": {"this_property": ["Our DFT code, r²SCAN single point (20 atoms, 36 k-points): 10 s on 4 vCPUs (AMD EPYC).", "Our DFT code, HSE06 single point with band energies (20 atoms, 36 k-points, bands at 5 k-points): 2.2 min on 16 vCPUs (AMD EPYC).", "Our DFT code, r²SCAN single point with band energies (20 atoms, 64 k-points, bands at 4 k-points): 16 s on 4 vCPUs (AMD EPYC).", "Our DFT code, r²SCAN DFPT Γ-point phonons, permittivity and Born charges with their ground state (20 atoms, 60 k-points, further k-points of its own for the field's response): 72 s on 16 vCPUs (AMD EPYC).", "pydefect, finite-size charge corrections, 7 runs: 2 to 3 s each on 4 vCPUs (AMD EPYC), summing to 18 s.", "Its runs, timed or not, include those on the perfect crystal, and any on an element, but not those behind its hull of competing phases."]}}